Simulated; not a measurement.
{"formula": "Ba2AmB6O12", "space_group": "R-3", "property": "effective masses", "method": {"name": "r²SCAN without spin–orbit coupling or phonons, as the bare bands' conductivity masses, averaged over each edge's carriers at 300 K", "program": "The DFT code and BoltzTraP2 26.3.1"}, "notes": ["A carrier's mass is the harmonic mean over directions.", "The distance to the next band is the least at one k-point, among the states within 0.1 eV of the edge.", "A density-of-states mass is that of one band with both spins which would hold as many carriers.", "The moments are held in their order, which a real crystal may have lost at 300 K. Another order, even of nearly the same energy, can halve or double a heavy mass.", "Values are capped at 50 mₑ. A heavier mass is only rough, and the interpolation's noise can make it far too light.", "In reality an actinide's 5f bands are much changed by spin–orbit coupling and by correlation, which are left out, so the figures for any edge that is made of them are only a rough guide.", "Coordinates of k are in the reciprocal axes of the conventional cell.", "The remaining notes are on the crystal's structure and ground state.", "Nearly all the compounds of Am from which the hull is built are copies of like elements' compounds, so a missing competing phase is likelier than usual.", "A partly filled 5f shell has several states in r²SCAN, and a calculation can end in one that is up to 0.1 eV per atom above the lowest, with another gap and another ranking of the magnetic orders. In our tests against measurement, r²SCAN bound trivalent americium too weakly, by about 0.8 eV for each Am atom, and tetravalent by 0.4. So it can make americium divalent where it really isn't.", "The ground state's moments on americium are the spins alone, without the orbital moments that spin–orbit coupling brings. In trivalent americium, the usual kind, the orbital moment cancels the spin, so americium may really have no moment.", "r²SCAN puts the filled 5f levels of americium too high and the empty ones too low, so the real gap may be much wider than r²SCAN's, as it was by 1.5 to 2 eV in our tests of three dioxides.", "With spin–orbit coupling a gap in r²SCAN is usually too narrow, so it needn't be nearer the real one than the gap without.", "r²SCAN can choose the wrong magnetic order, or give one to a crystal that really has none."], "caution": "Some of these results are doubtful; see the notes after them.", "values": {"electron_mass_mₑ": 0.55, "electron_masses_by_direction_mₑ": {"in the ab plane": 0.62, "along c": 0.44}, "electron_density_of_states_mass_mₑ": 0.34, "effective_density_of_conduction_states_at_300_K_per_cm3": 5e+18, "conduction_bottom_at": "Γ", "distance_to_the_next_conduction_band_of_its_spin_eV": 1.51, "distance_to_the_conduction_bottom_of_the_other_spin_eV": 0.18, "hole_mass_mₑ": 44, "hole_masses_by_direction_mₑ": {"in the ab plane": 30, "along c": "over 50"}, "hole_density_of_states_mass_mₑ": 20, "effective_density_of_valence_states_at_300_K_per_cm3": 2.3e+21, "valence_top_at": "zone-boundary point k = (0.5, 0, 0.5)", "distance_to_the_next_valence_band_of_its_spin_eV": 0.0, "distance_to_the_valence_top_of_the_other_spin_eV": "over 3"}, "structure": {"cell": {"a": 7.223, "c": 18.6}, "sites": [["Ba", "6c", 0, 0, 0.2041], ["Am", "3a", 0, 0, 0], ["B", "18f", 0.0401, 0.2141, 0.5802], ["O", "18f", -0.0051, 0.7391, 0.0915], ["O", "18f", 0.0385, 0.2075, 0.4177]], "relaxed_in": "r²SCAN", "starting_structure": "a guess, made by putting other elements into another crystal's structure, with its cell estimated from like compounds, by learned potentials and a fit to DFT's volumes"}, "ground_state": {"method": "r²SCAN", "program": "dft", "energy_above_hull_meV_per_atom": 29, "magnetic_order": "ferromagnetic", "kind_of_order_is_decided_in_this_method": false}, "notes_on_the_results": {"notes": ["Spin–orbit coupling, which is left out, takes much of r²SCAN's gap, so the real masses may be far from these, and even several times lighter.", "Holes, whose edge lies at the zone-boundary point k = (0.5, 0, 0.5): 30.2 mₑ in the ab plane and 620 along c, with a harmonic mean of 44.2. Their density-of-states mass, that of one band with both spins which would hold as many carriers as all their valleys do, is 20.2 mₑ. At the edge's own wavevector, the next band of its spin lies 0.05 eV lower. Among the states within 0.1 eV of the edge, that vertical distance falls to zero. The other spin's edge lies about 5.05 eV lower.", "The gap of these bands, 0.13 eV, is well under HSE06's, 1.39, so their edges may be other states than the real ones, or have other shapes.", "The remaining notes are on the crystal's structure and ground state.", "The magnetic order is undecided, since the lowest states are too close to rank with confidence. The spins lie 7.2 Å or more apart and hardly couple, so they would be paramagnetic at all but the lowest temperatures.", "The gap depends on the order: in r²SCAN and on the same k-points, another state, with opposed spins and no net moment, has a gap that is 0.08 eV wider."], "on_the_method": {"known_error": "We have no test on magnets or on bands as narrow as its holes', whose masses depend strongly on the functional, and whose real carriers often hop as small polarons."}}, "run_times": {"this_property": ["r²SCAN single point with band energies, 5 runs (21 atoms, 150 k-points, spin-polarised): from 17 s (bands at 40 k-points) to 2.2 min (bands at 320 k-points) on 16 vCPUs, summing to 5.6 min.", "BoltzTraP2, band interpolation and Boltzmann transport (21 atoms, 9 bands, 202 irreducible k-points): 6 s on 4 vCPUs (Intel Xeon).", "Together these used 89 vCPU-minutes."]}}